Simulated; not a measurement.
{"formula": "BaGa2GeSe6", "space_group": "P1", "property": "Raman spectrum", "method": {"name": "harmonic modes at Γ, from force constants by displacements in r²SCAN+rVV10, and Born charges and Raman tensors by perturbation theory in r²SCAN, with Placzek's formula for a powder's areas at 532 nm and 300 K, off resonance", "program": "The DFT code, with our own scripts for the modes, their symmetries and their areas", "known_error": "In our tests on 40 insulators, half of 110 measured Raman lines were met within 1.4%, and nine in ten within 7%; the line of largest area was the one that is measured strongest in 8 of 10 crystals (whose spectra we took from memory), and no efficiency was set against a measured one."}, "notes": ["Strongest means of largest area. Widths aren't calculated, and a narrow line may stand taller.", "Only a few kinds of bond are examined in naming a mode's motion, so it may also stretch others.", "Stability away from Γ wasn't calculated.", "The remaining notes are on the crystal's structure and ground state.", "The gap in r²SCAN+rVV10 is typically 20 to 30% too narrow, by our tests."], "caution": "Some of these results are doubtful; see the notes after them.", "values": {"lines_allowed_by_symmetry": 27, "strongest_line_cm-1": 187, "strongest_line_percent_of_area": 31, "strongest_line_efficiency_1e-9_per_cm_per_sr": 3600, "total_efficiency_1e-9_per_cm_per_sr": 12000, "lines": [{"frequency_cm-1": 48, "symmetry": "A", "area_percent_of_strongest": null, "kinetic_energy_and_motion": "Ba 78%"}, {"frequency_cm-1": 50, "symmetry": "A", "area_percent_of_strongest": null, "kinetic_energy_and_motion": "Ba 79%"}, {"frequency_cm-1": 57, "symmetry": "A", "area_percent_of_strongest": 7, "kinetic_energy_and_motion": "Ba 73%, Se 16%"}, {"frequency_cm-1": 70, "symmetry": "A", "area_percent_of_strongest": 4, "kinetic_energy_and_motion": "Se 79%"}, {"frequency_cm-1": 76, "symmetry": "A", "area_percent_of_strongest": 11, "kinetic_energy_and_motion": "Se 82%"}, {"frequency_cm-1": 79, "symmetry": "A", "area_percent_of_strongest": 7, "kinetic_energy_and_motion": "Se 83%"}, {"frequency_cm-1": 84, "symmetry": "A", "area_percent_of_strongest": 11, "kinetic_energy_and_motion": "Se 81%"}, {"frequency_cm-1": 86, "symmetry": "A", "area_percent_of_strongest": 7, "kinetic_energy_and_motion": "Se 78%"}, {"frequency_cm-1": 88, "symmetry": "A", "area_percent_of_strongest": 12, "kinetic_energy_and_motion": "Se 82%"}, {"frequency_cm-1": 106, "symmetry": "A", "area_percent_of_strongest": 7, "kinetic_energy_and_motion": "Se 69%, Ga 26%"}, {"frequency_cm-1": 112, "symmetry": "A", "area_percent_of_strongest": 14, "kinetic_energy_and_motion": "Se 73%, Ga 15%"}, {"frequency_cm-1": 119, "symmetry": "A", "area_percent_of_strongest": 12, "kinetic_energy_and_motion": "Se 79%, Ga 18%"}, {"frequency_cm-1": 121, "symmetry": "A", "area_percent_of_strongest": 10, "kinetic_energy_and_motion": "Se 61%, Ga 36%"}, {"frequency_cm-1": 124, "symmetry": "A", "area_percent_of_strongest": 19, "kinetic_energy_and_motion": "Se 64%, Ge 22%"}, {"frequency_cm-1": 132, "symmetry": "A", "area_percent_of_strongest": 24, "kinetic_energy_and_motion": "Se 65%, Ga 20%, Ge 15%"}, {"frequency_cm-1": 187, "symmetry": "A", "area_percent_of_strongest": 100, "kinetic_energy_and_motion": "Se 96%"}, {"frequency_cm-1": 197, "symmetry": "A", "area_percent_of_strongest": 7, "kinetic_energy_and_motion": "Se 95%; stretches Ga–Se"}, {"frequency_cm-1": 209, "symmetry": "A", "area_percent_of_strongest": 43, "kinetic_energy_and_motion": "Se 98%"}, {"frequency_cm-1": 223, "symmetry": "A", "area_percent_of_strongest": 2, "kinetic_energy_and_motion": "Se 51%, Ga 48%; stretches Ga–Se"}, {"frequency_cm-1": 235, "symmetry": "A", "area_percent_of_strongest": 5, "kinetic_energy_and_motion": "Se 53%, Ga 45%; stretches Ga–Se"}, {"frequency_cm-1": 250, "symmetry": "A", "area_percent_of_strongest": 4, "kinetic_energy_and_motion": "Se 54%, Ga 44%; stretches Ga–Se"}, {"frequency_cm-1": 252, "symmetry": "A", "area_percent_of_strongest": 4, "kinetic_energy_and_motion": "Ga 57%, Se 42%; stretches Ga–Se"}, {"frequency_cm-1": 262, "symmetry": "A", "area_percent_of_strongest": 4, "kinetic_energy_and_motion": "Ga 50%, Se 46%; stretches Ga–Se"}, {"frequency_cm-1": 269, "symmetry": "A", "area_percent_of_strongest": 2, "kinetic_energy_and_motion": "Ga 47%, Se 38%; stretches Ga–Se"}, {"frequency_cm-1": 273, "symmetry": "A", "area_percent_of_strongest": 3, "kinetic_energy_and_motion": "Se 40%, Ge 38%, Ga 22%; stretches Ge–Se"}, {"frequency_cm-1": 287, "symmetry": "A", "area_percent_of_strongest": 2, "kinetic_energy_and_motion": "Ge 56%, Se 37%; stretches Ge–Se"}, {"frequency_cm-1": 293, "symmetry": "A", "area_percent_of_strongest": 1, "kinetic_energy_and_motion": "Ge 58%, Se 38%; stretches Ge–Se"}], "optical_modes_by_where_symmetry_allows_them": {"Raman and infrared": "27A"}, "mean_electronic_permittivity": 6.61}, "structure": {"cell": {"a": 6.482, "b": 6.543, "c": 6.621, "alpha": 99.33, "beta": 102.23, "gamma": 99.08}, "sites": [["Ba", "1a", 0, 0, 0], ["Ga", "1a", 0.5412, 0.394, 0.8313], ["Ga", "1a", 0.806, 0.5329, 0.4162], ["Ge", "1a", 0.389, 0.8206, 0.5576], ["Se", "1a", 0.1259, 0.5893, 0.2783], ["Se", "1a", 0.2496, 0.1347, 0.5843], ["Se", "1a", 0.4455, 0.7372, 0.8956], ["Se", "1a", 0.5755, 0.2554, 0.1467], ["Se", "1a", 0.7219, 0.881, 0.4672], ["Se", "1a", 0.8866, 0.4474, 0.7573]], "relaxed_in": "r²SCAN+rVV10", "starting_structure": "a calculated one from the Materials Project"}, "ground_state": {"method": "r²SCAN+rVV10", "program": "dft", "energy_above_hull_meV_per_atom": 0, "magnetic_order": "none"}, "notes_on_the_results": {"notes": ["Its lines under 50 cm⁻¹ aren't counted among the strongest, in the shares or in the efficiencies. They lie close to the laser's own line, and their areas go nearly as the inverse square of an unsure frequency. As calculated, and in percent of the strongest line above 50 cm⁻¹, those areas are 5 at 48 and 5 at 50 cm⁻¹.", "In the vibration at 187 cm⁻¹, with the largest move of an atom taken as 0.1 Å, the first-order changes of length include +0.01 to +0.03 Å for Ge–Se (2.35 to 2.37 Å long), +0.04 to +0.07 Å for Ga–Se (2.38 to 2.44 Å long, and changing most at 2.43) and −0.07 to +0.02 Å for Ba–Se (3.50 to 4.01 Å long, and changing most at 3.66).", "For the three strongest lines above 50 cm⁻¹, the sites with at least 15% of the kinetic energy are: Se6 (28%), Se5 (19%) and Se3 (18%) in the A line at 187 cm⁻¹; Se3 (27%), Se1 (25%), Se5 (22%) and Se2 (18%) in the A line at 209 cm⁻¹; Se2 (27%), Ge (15%), Se4 (15%) and Se1 (15%) in the A line at 132 cm⁻¹. An element's sites are numbered in the structure's order.", "With a least direct gap of only 2.38 eV in r²SCAN+rVV10, the Raman strengths are rough, and in our test a gap of 1.2 eV gave ZnO the wrong strongest line. They grow fast as a gap narrows, so any error in the gap shows in them, and a laser of 2.33 eV that is near the real gap, or above it, gives other strengths, by resonance.", "Polar modes are given at their transverse frequencies, with only the Raman area that is scattered within about 15 cm⁻¹ of those. Their longitudinal and oblique waves scatter at other frequencies, up to 302 cm⁻¹, and are left out of the lines, the total and the shares."]}, "run_times": {"this_property": ["r²SCAN+rVV10 finite-difference Γ-point phonons with their ground state (10 atoms, 60 k-points): 2.5 min on 16 vCPUs (AMD EPYC).", "r²SCAN DFPT permittivity and Born charges with their ground state (10 atoms, 60 k-points, further k-points of its own for the field's response): 47 s on 16 vCPUs (AMD EPYC).", "r²SCAN DFPT Raman tensors and χ⁽²⁾ with their ground state (10 atoms, 4×4×4 k-mesh, further k-points of its own for the field's response): 9.2 min on 16 vCPUs (AMD EPYC).", "Together these used 3.3 vCPU-hours."]}}